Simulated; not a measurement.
{"formula": "CsPb2Br5", "space_group": "I4/mcm", "property": "relaxed structure and ground state", "method": {"name": "BEEF-vdW", "program": "VASP 6.6.1", "in_general": "The crystal is relaxed with density functional theory in VASP, a plane-wave PAW code, using BEEF-vdW, a nonlocal van der Waals functional that was trained on molecules, solids and surfaces, with spin. DFT starts from a learned potential's guess (PET-MAD or PET-OMat) where that lies near the starting structure, and from the starting structure too where the guess goes far. A few collinear magnetic orders are tried wherever a moment survives, and the relaxation keeps the starting symmetry unless such an order lowers it. All this is at 0 K, for perfectly ordered crystals, without zero-point energy, spin–orbit coupling or a Hubbard U. VASP gives the energies, forces and stresses, and our own optimiser moves the atoms and the cell, with the stress corrected for the finite cutoff.", "caveats": ["Spin–orbit coupling, which is left out, may narrow this gap. In our tests on 186 insulators with lead, pooled over methods from PBE and r²SCAN to hybrids and G₀W₀, it took 0.3 eV off the gap in the median, and up to 1.4."]}, "values": {"volume_Å3_per_atom": 37.98, "density_g_per_cm3": 5.17, "formation_energy_eV_per_atom": -1.232, "band_gap_eV": 3.1, "least_direct_gap_eV": 3.18, "magnetic_order": "none"}, "structure": {"cell": {"a": 8.733, "c": 15.936}, "sites": [["Cs", "4a", 0, 0, 0.25], ["Pb", "8h", 0.1719, 0.6719, 0], ["Br", "4c", 0, 0, 0], ["Br", "16l", 0.1536, 0.6536, 0.374]], "relaxed_in": "BEEF-vdW", "starting_structure": "a calculated one from the Materials Project", "before_relaxation": {"space_group": "I4/mcm", "cell": {"a": 8.537, "c": 15.586}, "sites": [["Cs", "4a", 0, 0, 0.25], ["Pb", "8h", 0.1674, 0.6674, 0], ["Br", "4c", 0, 0, 0], ["Br", "16l", 0.1538, 0.6538, 0.3736]]}}, "notes_on_the_results": {"notes": ["Relaxed CsPb₂Br₅: space group I4/mcm, 16 atoms in the primitive cell, 37.98 Å³ per atom, 5.17 g/cm³", "Neighbours: Cs has 10 Br (8 at 3.85 and 2 at 3.98 Å). Pb has 8 Br (2 at 2.95, 2 at 3.23 and 4 at 3.48 Å). Br1 has 4 Pb at 3.23 Å and 2 Cs at 3.98 Å. Br2 has 3 Pb (1 at 2.95 and 2 at 3.48 Å) and 2 Cs at 3.85 Å.", "Formation energy: −1.232 eV per atom, from bcc Cs (space group Im-3m), fcc Pb (space group Fm-3m) and solid Br₂ (space group Cmce).", "Magnetism: no moments survive from a start with parallel spins.", "Band gap (BEEF-vdW): 3.10 eV, indirect, from a point near k = (0.5, 0, 0) to the zone-boundary point k = (0, 0, 1). The least direct gap is 3.18 eV, at the zone-boundary point k = (0, 0, 1). Spin–orbit coupling, which is left out, may narrow this gap. In our tests on 186 insulators with lead, pooled over methods from PBE and r²SCAN to hybrids and G₀W₀, it took 0.3 eV off the gap in the median, and up to 1.4. Here k is in the reciprocal axes of the conventional cell."]}, "run_times": {"this_calculation": ["The learned potential PET-MAD, first guess at the structure, which DFT may not use (16 atoms): 8 s on 4 vCPUs (AMD EPYC).", "VASP, BEEF-vdW single point (16 atoms, 16 k-points, spin-polarised, light settings): 97 s on 32 vCPUs (AMD EPYC).", "The learned potential PET-OMat, finite-difference Hessian to precondition DFT's relaxation, 2 runs (16 atoms): 9 to 10 s each on 4 vCPUs (Intel Xeon).", "VASP, BEEF-vdW relaxation, 2 runs (16 atoms): 2.9 min (32 k-points, 3 steps) and 5.0 min (16 k-points, 4 steps) on 32 vCPUs.", "VASP, BEEF-vdW single point with band energies (16 atoms, 16 k-points, bands at 75 k-points): 5.3 min on 32 vCPUs (AMD EPYC).", "Together these used 7.9 vCPU-hours."]}}